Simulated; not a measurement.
{"formula": "Mg4Ag15Al", "space_group": "P4/mmm", "property": "plasma frequency and Fermi velocity", "method": {"name": "r²SCAN", "program": "The DFT code and BoltzTraP2 26.3.1", "known_error": "In our tests on 28 metals, its plasma frequencies missed the measured ones by 13% in the median and were mostly too high, most of all in the magnets Fe and FeSn, at 1.7 and 2.6 times the measured."}, "notes": ["BoltzTraP2 interpolated the bands from 7245 irreducible k-points. The sums over the Fermi surface are at 300 K, without spin–orbit coupling. The plasma frequency is Drude's, unscreened. All electrons are taken to have one mean free path λ, which isn't calculated. Correlations that make electrons heavier are left out."], "values": {"plasma_frequency_eV": 7.79, "rms_fermi_velocity_1e5_m_per_s": 12.0, "resistivity_times_mean_free_path_1e-16_ohm_m2": 10.0, "lowest_plasma_frequency_eV": 7.72, "highest_plasma_frequency_eV": 7.82, "resistivity_times_mean_free_path_along_best_axis_1e-16_ohm_m2": 9.8, "resistivity_times_mean_free_path_along_worst_axis_1e-16_ohm_m2": 10.6}, "structure": {"cell": {"a": 4.106, "c": 20.533}, "sites": [["Mg", "2g", 0, 0, 0.1977], ["Mg", "2g", 0, 0, 0.3992], ["Ag", "1c", 0.5, 0.5, 0], ["Ag", "2e", 0, 0.5, 0.5], ["Ag", "2h", 0.5, 0.5, 0.1975], ["Ag", "2h", 0.5, 0.5, 0.3991], ["Ag", "4i", 0, 0.5, 0.0965], ["Ag", "4i", 0, 0.5, 0.2984], ["Al", "1a", 0, 0, 0]], "relaxed_in": "r²SCAN", "starting_structure": "a calculated one from the Alexandria database"}, "ground_state": {"method": "r²SCAN", "program": "dft", "energy_above_hull_meV_per_atom": 13, "magnetic_order": "none"}, "notes_on_the_results": {"notes": ["The plasma frequency is 7.82 eV in the ab plane and 7.72 along c, with a root mean square of 7.79. On their own k-mesh, these sums have 0.28 states per eV and atom at the Fermi level.", "The resistivity times λ is 9.80 × 10⁻¹⁶ Ω m² in the ab plane and 10.6 along c, with a harmonic mean of 10.0."]}, "run_times": {"this_property": ["r²SCAN single point with band energies, 35 runs (20 atoms, 128 k-points): from 25 s (bands at 40 k-points) to 2.4 min (bands at 320 k-points) on 16 vCPUs, summing to 35 min.", "BoltzTraP2, band interpolation and Boltzmann transport, 6 runs (20 atoms, 12 bands): from 21 s (40 irreducible k-points) to 64 s (2,645 irreducible k-points) on 4 vCPUs (AMD EPYC), summing to 2.9 min.", "BoltzTraP2, band interpolation and Boltzmann transport (20 atoms, 12 bands, 7,245 irreducible k-points): 5.0 min on 32 vCPUs (AMD EPYC).", "Together these used 12 vCPU-hours."]}}